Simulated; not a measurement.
{"material": "Fm-3m Ca(100) on Pm-3m NbIr₃(100)", "family": "joints between two conductors", "design": {"substrate": "NbIr3", "film": "Ca", "fit": 1}, "method": "One abrupt interface between two stoichiometric slabs in vacuum, at 0 K, with the film strained to the substrate. Indices are on the axes of each space group's standard setting. Each crystal was relaxed beforehand in r²SCAN+rVV10 in VASP. The learned potential PET-MAD ranked its faces and endings, and with D3 chose the arrangement, and but for magnetic metals and some other magnets set the film's thinning and inner displacements and each slab's far face, which DFT holds as they are. r²SCAN+rVV10 in our DFT code (PAW, 480 eV, dipole correction) relaxed up to 6 Å on each side of the interface, and the same atoms of each slab alone, for up to three pairs of endings. The values are those of the pair with the highest work of separation less the cost of its two cuts, which is the potential's less what the bare slabs gain in DFT.", "check_against_measurements": {"summary": "The works were compared with published values for 30 pairs. The 6 pairs of solid elements, whose values rest on estimated surface energies, were 0.27 J/m² off (root mean square), but the 24 of a metal on a carbide, nitride or boride, mostly measured as liquid drops and then raised by 28% (the median by which the solid metals' calculated surface energies exceed their liquids' measured surface tensions), were 1.3 J/m² too high on average, and their differences hardly beat predicting none (1.15 against 1.26 J/m²). The work functions of 41 faces, nearly all of elements, were 0.31 eV off, and 0.11 eV too low on average. Works between other compounds, and the distance, are unchecked. About a fifth of the library was added after this comparison: most of its magnets, ordered alloys and semimetals, every crystal of over 24 atoms, and those with Pr, Nd or a noble gas.", "properties": {"work of separation": {"bar": "missed, with an error in a change of 1.18 J/m², against a bar of 0.45 and 1.44 for predicting no change", "least_change_taken_as_resolved": "1.45 J/m²"}, "contact potential": {"bar": "missed, with an error in a change of 0.41 eV, against a bar of 0.30 and 0.82 for predicting no change", "least_change_taken_as_resolved": "0.45 eV"}}}, "warnings": ["Nothing tests how far the two crystals would react in time, or whether this interface could be grown. Other faces, endings or oxygen contents can give very different values."], "substrate": {"formula": "NbIr3", "space_group": "Pm-3m", "lattice_lengths_A": [3.888, 3.888, 3.888], "face": "(100)", "cells_in_the_ending": 1, "outer_planes_before_relaxing": "Ir₂, NbIr at 1.9 Å", "on_the_relaxed_bare_face": "each element's outermost atom lies at a depth of 0.0 Å for Ir and 1.7 Å for Nb", "bare_work_function_eV": 5.04}, "film": {"formula": "Ca", "space_group": "Fm-3m", "lattice_lengths_A": [5.555, 5.555, 5.555], "face": "(100)", "cells_in_the_ending": 1, "outer_planes_before_relaxing": "Ca, Ca at 2.8 Å", "note": "The lattice lengths are the unstrained crystal's, and the bare levels the strained film's.", "bare_work_function_eV": 2.85}, "fit": "1 cell of Ca(100) on 1 of NbIr₃(100), with [01-1] along [010], in 15.1 Å² and 17 atoms; the film is strained by −1.0% and −1.0% in the plane and +1.2% along its normal", "values": {"work_of_separation_J_per_m2": 3.36, "shortest_distance_across_A": 2.91, "contact_potential_eV": -2.2}, "standard_errors": {}, "definitions": {"work_of_separation_J_per_m2": "The energy to part the interface into two relaxed slabs, with the film still strained.", "shortest_distance_across_A": "The shortest distance between an atom of the substrate and one of the film.", "contact_potential_eV": "The film's work function less the substrate's, on the bare faces that join."}, "search": ["the learned potential PET-MAD, with D3's dispersion, relaxed 32 placings of 2 pairs of endings, and has a work of separation of 3.12 J/m² for this one", "NbIr₃ ends, before relaxing and in one cell of its face, in Ir₂, NbIr at 1.9 Å"], "other_endings": ["in the same DFT with NbIr₃ ending in NbIr, Ir₂ at 1.9 Å, which ranks 0.73 J/m² behind: contact potential −2.24 eV and work of separation 2.62 J/m², with a bare work function of 5.08 eV for NbIr₃ and Ca–Ir nearest across (its joined cell's furthest atom, of Ca, moved 0.21 Å)"], "bonding": "shortest distance across 2.91 Å (Ca–Ir, the film's atom first); contacts within 1.17 times their covalent radii and 0.7 Å of both atoms' shortest: Ca–Ir 26.5 per nm² at 2.91–2.92 Å", "structure": {"cell_A": [[3.888, 0.0, 0.0], [0.0, 3.888, 0.0], [0.0, 0.0, 38.4]], "symbols": "Nb Ir Ir Ir Nb Ir Ir Ir Nb Ir Ir Ir Ca Ca Ca Ca Ca", "substrate_atoms": 12, "positions_from_the_learned_potential_A": [[0.01, 3.89, 7.66], [1.95, 1.94, 7.68], [0.0, 1.94, 9.55], [1.95, 3.89, 9.55], [0.0, 3.89, 11.56], [1.94, 1.94, 11.51], [0.0, 1.94, 13.44], [1.94, 3.89, 13.44], [3.89, 0.01, 15.49], [1.94, 1.94, 15.4], [0.0, 1.95, 17.27], [1.94, 3.89, 17.27], [3.88, 0.03, 30.74], [1.93, 1.97, 28.01], [3.88, 0.03, 25.21], [1.94, 1.97, 22.43], [3.88, 0.02, 19.41]], "relaxed_positions_A": [[0.01, 3.89, 7.66], [1.95, 1.94, 7.68], [0.0, 1.94, 9.55], [1.95, 3.89, 9.55], [0.0, 3.89, 11.56], [1.94, 1.94, 11.51], [0.0, 1.94, 13.44], [1.95, 3.89, 13.44], [3.89, 0.0, 15.5], [1.95, 1.94, 15.39], [0.0, 1.95, 17.27], [1.94, 3.89, 17.27], [3.88, 0.02, 30.78], [1.93, 1.97, 28.06], [3.88, 0.03, 25.26], [1.94, 1.97, 22.43], [3.88, 0.01, 19.44]], "largest_force_eV_per_A": 0.04}, "run_times": ["structure search with the learned potential PET-MAD and D3 (17 atoms): 60 s on 16 vCPUs (AMD EPYC).", "r²SCAN+rVV10 relaxation of a slab in our DFT code, 5 runs (5 to 17 atoms): 12 to 51 s each on 16 vCPUs (AMD EPYC, Intel Xeon).", "r²SCAN+rVV10 single point of a slab in our DFT code, 5 runs (5 to 17 atoms): 9 to 34 s each on 16 vCPUs (AMD EPYC, Intel Xeon)."]}